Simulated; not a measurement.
{"formula": "Y2MnCo", "space_group": "R3m", "property": "magnetocrystalline anisotropy and orbital moments", "method": {"name": "r²SCAN with spin–orbit coupling, in the projected form, by second variation, summed by tetrahedra", "program": "dft", "known_error": "On 20 ferromagnetic metals in our tests, given their measured structures and orders, it had the measured easy direction for 16 and the anisotropy constant within a factor of two for 10, but another order can reverse its sign. r²SCAN has no unique form for spins that can tilt. On 60 random magnets with small cells, in the DFT code but with smearing, older PAW data and coarser k-meshes, the spin–orbit part in its multicollinear form, which we trust less, differed from the projected form's by a median of 21%, and had the other sign for 6. In the projected form, second variation came within 10% of self-consistent runs for 56 of the 58 of those that had both."}, "notes": ["The anisotropy is for 0 K, and includes the dipolar energy. We haven't tested the orbital moments against measurements.", "An element's sites are numbered as they come in the structure.", "The remaining notes are on the crystal's structure and ground state.", "r²SCAN puts the magnetic metals Cr, Fe and Co too low in energy beside many of their compounds, so one that has been made can seem unstable, most of all where that element is among its competing phases.", "r²SCAN+rVV10 can give a metal moments that are too large, or that the real one lacks, and can choose the wrong order."], "values": {"anisotropy_constant_MJ_per_m3": -0.41, "anisotropy_energy_meV_per_magnetic_atom": -0.12, "easy_plane_at_right_angles_to": "c", "direction_is_clear_of_the_k_point_error": true, "orbital_moments_μB": {"spins along c": {"Y1": -0.008, "Y2": -0.003, "Mn": 0.011, "Co": 0.005}, "spins along a": {"Y1": -0.006, "Y2": -0.004, "Mn": 0.013, "Co": 0.025}}}, "structure": {"cell": {"a": 3.894, "c": 21.246}, "sites": [["Y", "3a", 0, 0, 0], ["Y", "3a", 0, 0, 0.1825], ["Mn", "3a", 0, 0, 0.4232], ["Co", "3a", 0, 0, 0.7634]], "relaxed_in": "r²SCAN+rVV10", "starting_structure": "a calculated one from the Alexandria database"}, "ground_state": {"method": "r²SCAN+rVV10", "program": "dft", "energy_above_hull_meV_per_atom": 147, "magnetic_order": "antiferromagnetic"}, "notes_on_the_results": {"notes": ["In the calculated order, spins are parallel out to 6.75 Å, and opposed in all of the Co–Mn pairs at 7.23 Å and in all at 7.29 Å. The real crystal's pattern can be another.", "Spin–orbit coupling is added to the collinear state by second variation. In r²SCAN the spin moments within atomic spheres are Y1 ±0.18, Y2 ±0.09, Mn ±2.67, Co ±0.55 μB. The magnetic atoms are taken to be those of Mn and Co.", "The spins lie in the plane at right angles to c. Along c they cost 0.119 meV per magnetic atom more, so K = −0.41 MJ/m³.", "In meV per magnetic atom, the energy along a less that along c is made of −0.071 from spin–orbit coupling in second variation with smearing, +0.001 from removing the smearing and −0.049 from the dipolar fields between the atoms (without a sample's shape). Half the change in each element's spin–orbit energy is Y −0.013, Mn +0.033, Co −0.090. That splits what two elements cause together equally between them, and would add up to the first part if second order were exact.", "Orbital moments are means over a site's atoms, projected on orthogonalised (Löwdin) atomic orbitals, in second variation, and positive where parallel to the atom's spin.", "The dipolar part is summed over the spin density of the run without spin–orbit coupling. It leaves out each atom's field on itself, taking an atom to be all the points that lie nearest to it. With touching spheres as the atoms, it would be −0.050 meV per magnetic atom, in place of −0.049.", "In its projected form, r²SCAN sees the spin density only along the direction that is being tested, so a tilt of the spins away from that direction has no exchange field.", "The finest k-mesh has 1,600 points. The directions' energies are summed on it by tetrahedra, which have no smearing but converge more slowly with the k-mesh. The density, the spin and orbital moments and the elements' shares have a Gaussian smearing of 0.1 eV. The PAW data and the cutoff, of 561 eV, are the defaults of the DFT code."]}, "run_times": {"this_property": ["r²SCAN single point (8 atoms, 200 k-points, spin-polarised): 28 s on 4 vCPUs (Intel Xeon).", "NumPy and SciPy, dipolar sum over the spin density: 2 s on 4 vCPUs (Intel Xeon).", "r²SCAN single point with force-theorem magnetic anisotropy, continued from the converged state, 2 runs (8 atoms, 200 k-points, spin-polarised): 43 s and 2.9 min (1,600-point k-mesh for the non-self-consistent bands) on 4 vCPUs (Intel Xeon).", "Together these used 16 vCPU-minutes."]}}